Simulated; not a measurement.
{"formula": "BaHgSe2", "space_group": "Pmc2_1", "property": "relaxed structure and ground state", "method": {"name": "revPBE+D3", "program": "dft", "in_general": "The crystal is relaxed with density functional theory in a plane-wave PAW code, using revPBE+D3, with spin. That is revPBE, a GGA functional, with the D3(BJ) correction for dispersion forces. DFT starts from a learned potential's guess (PET-MAD or PET-OMat) where that lies near the starting structure, and from the starting structure too where the guess goes far. A few collinear magnetic orders are tried wherever a moment survives, and the relaxation keeps the starting symmetry unless such an order lowers it. All this is at 0 K, for perfectly ordered crystals, without zero-point energy, spin–orbit coupling or a Hubbard U."}, "values": {"volume_Å3_per_atom": 30.55, "density_g_per_cm3": 6.74, "formation_energy_eV_per_atom": -1.168, "band_gap_eV": 0.95, "least_direct_gap_eV": 1.0, "magnetic_order": "none"}, "structure": {"cell": {"a": 4.339, "b": 14.875, "c": 7.575}, "sites": [["Ba", "2a", 0, 0.1018, 0], ["Ba", "2a", 0, 0.3918, 0.3213], ["Hg", "2b", 0.5, 0.1444, 0.5073], ["Hg", "2b", 0.5, 0.3509, 0.8414], ["Se", "2a", 0, 0.2294, 0.6267], ["Se", "2b", 0.5, 0.0161, 0.2748], ["Se", "2b", 0.5, 0.259, 0.1179], ["Se", "2b", 0.5, 0.4714, 0.6112]], "relaxed_in": "revPBE+D3", "starting_structure": "a measured one from the Crystallography Open Database", "before_relaxation": {"space_group": "Pmc2_1", "cell": {"a": 4.358, "b": 14.881, "c": 7.59}, "sites": [["Ba", "2a", 0, 0.1017, 0], ["Ba", "2a", 0, 0.3917, 0.322], ["Hg", "2b", 0.5, 0.1423, 0.5058], ["Hg", "2b", 0.5, 0.3504, 0.8371], ["Se", "2a", 0, 0.2247, 0.6183], ["Se", "2b", 0.5, 0.0166, 0.2766], ["Se", "2b", 0.5, 0.2608, 0.1106], ["Se", "2b", 0.5, 0.4703, 0.612]]}}, "measured": ["Measured at 153 K: a = 4.358 Å, b = 14.881 Å and c = 7.590 Å (Li et al., Journal of the American Chemical Society, 2016; COD 4125072). The relaxed volume is 0.7% smaller. In the measured cell, the relaxed fractional coordinates put every atom within 0.09 Å of its measured place."], "notes_on_the_results": {"notes": ["Relaxed BaHgSe₂: space group Pmc2_1, 16 atoms in the primitive cell, 30.55 Å³ per atom, 6.74 g/cm³", "Neighbours: Ba1 has 7 Se (4 at 3.27, 2 at 3.31 and 1 at 3.41 Å). Ba2 has 7 Se (4 at 3.31, 1 at 3.34 and 2 at 3.37 Å). Hg1 has 5 Se (3 at 2.60 to 2.67 and 2 at 3.13 to 3.41 Å). Hg2 has 5 Se (2 at 2.50, 2 at 3.26 and 1 at 3.34 Å, the nearest two 167° apart). Se1 has 4 Hg (2 at 2.67 and 2 at 3.26 Å, the nearest two 109° apart) and 2 Ba at 3.34 and 3.41 Å. Se2, Se3 and Se4 have 2 Hg (1 at 2.50 to 2.60 and 1 at 3.13 to 3.41 Å) and 4 Ba at 3.27 to 3.37 Å. The shortest Hg–Hg distance is 3.98 Å.", "Formation energy: −1.168 eV per atom, from bcc Ba (space group Im-3m), bcc Hg (space group Im-3m; revPBE+D3 puts this form 12 meV per atom lower than α-Hg) and trigonal Se (space group P3_121).", "Magnetism: no moments survive from a start with parallel spins.", "Band gap (revPBE+D3): 0.95 eV, indirect, from a point near k = (0.05, 0, 0) to the zone-boundary point k = (0, 0.5, 0). At their nearest, the two edges' k-points lie 0.22 Å⁻¹ apart. The least direct gap is 1.00 eV, at the zone-boundary point k = (0, 0.5, 0). Here k is in the reciprocal axes of the conventional cell."]}, "run_times": {"this_calculation": ["revPBE+D3 single point, 2 runs (16 atoms): 33 s (80 k-points) and 55 s (24 k-points, spin-polarised) on 4 vCPUs.", "revPBE+D3 relaxation (16 atoms, 24 k-points, 6 steps): 35 s on 4 vCPUs (AMD EPYC).", "revPBE+D3 single point with band energies (16 atoms, 60 k-points, bands at 76 k-points): 48 s on 16 vCPUs (Intel Xeon).", "revPBE+D3 single point with band energies, 2 runs (16 atoms, 60 k-points): 45 s (bands at 16 k-points) and 90 s (bands at 17 k-points) on 4 vCPUs.", "s-dftd3, D3 dispersion energies at several volumes (16 atoms): 1 s on 4 vCPUs (AMD EPYC).", "Together these used 30 vCPU-minutes."]}}